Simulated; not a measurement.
{"formula": "RhPd8", "space_group": "I4/mmm", "property": "relaxed structure and formation energy", "method": {"name": "r²SCAN", "program": "dft", "known_error": "On alloys and other crystals with few anions or none in our tests, it missed measured formation enthalpies by 0.05 eV per atom and volumes by 1.5% on average. Its competing phases and elements may have used any of our builds. Put on one zero, their energies agreed within 0.13 meV per atom in nine of ten, but about one magnetic run in fifty ended in another state."}, "notes": ["A learned potential took the relaxation's first steps, and DFT finished it. No distortion of lower symmetry was looked for, except any that an order of spins or orbitals brings, so the crystal may be unstable against one.", "The hull is built from a list of measured and predicted phases of these elements, in the same method. Most of those were relaxed by a learned potential and then loosely by DFT, which in a few left the potential's cell as it was.", "In our tests the cohesive energies of 22 transition metals missed by 0.4 eV per atom on average, and a compound carries its elements' errors in proportion.", "The states at the Fermi level are averaged over about 0.1 eV.", "A label such as Pd1 counts that element's sites, in the structure's order.", "The formation energy is relative to fcc Rh and fcc Pd (ferromagnetic in r²SCAN, unlike the real metal; the moments lower that metal by about 10 meV per Pd atom).", "Our list of phases has no other structure of this formula, so none was compared.", "The calculation leaves out spin–orbit coupling, which is strong on Rh, and can change or remove the moments, and with them the order and any gap.", "r²SCAN can give a metal moments that are too large, or that the real one lacks, and can choose the wrong order."], "structure": {"cell": {"a": 8.295, "c": 3.898}, "sites": [["Rh", "2a", 0, 0, 0], ["Pd", "8h", 0.3352, 0.3352, 0], ["Pd", "8i", 0.3316, 0, 0]], "relaxed_in": "r²SCAN", "before_relaxation": {"source": "a calculated one from the Alexandria database", "space_group": "I4/mmm", "cell": {"a": 8.37, "c": 3.93}, "sites": [["Rh", "2a", 0, 0, 0], ["Pd", "8h", 0.335, 0.335, 0], ["Pd", "8i", 0.3318, 0, 0]]}}, "values": {"formation_energy_eV_per_atom": 0.024, "energy_above_hull_meV_per_atom": 24, "cohesive_energy_eV_per_atom": 4.23, "band_gap_eV": 0.0, "states_at_fermi_level_per_eV_per_atom": 1.22, "unenhanced_sommerfeld_coefficient_mJ_per_K2_per_mol_of_atoms": 2.88, "density_g_per_cm3": 11.82, "volume_Å3_per_atom": 14.9, "magnetic_order": "ferromagnetic", "kind_of_order_is_decided_in_this_method": true, "net_moment_μB_per_formula_unit": 4.72, "dimensions_of_bonding": 3, "is_polar": false, "nearest_neighbours_Å": {"Pd–Pd": 2.73, "Rh–Pd": 2.74}, "neighbours": {"Rh": "12 Pd (8 at 2.74 and 4 at 2.75 Å) [cuboctahedron]", "Pd1": "10 Pd at 2.73 to 2.79 Å and 2 Rh at 2.74 Å [cuboctahedron]", "Pd2": "1 Rh at 2.75 Å and 11 Pd (4 at 2.75, 6 at 2.78 and 1 at 2.79 Å) [cuboctahedron]"}, "shortest_distances_of_other_pairs_Å": {"Rh–Rh": 3.9}, "lowest_mixture_of_other_formulas": [{"formula": "Pd", "share_of_atoms": 0.889}, {"formula": "Rh", "share_of_atoms": 0.111}], "energy_above_that_mixture_meV_per_atom": 24}, "notes_on_the_results": {"notes": ["The relaxed crystal is itself among the listed phases, one from Alexandria."]}, "run_times": {"relaxation_and_ground_state": ["The learned potential PET-MAD, first guess at the structure, which DFT may not use (9 atoms): 11 s on 4 vCPUs (AMD EPYC).", "r²SCAN single point, 6 runs (9 atoms): from 8 s (81 k-points, spin-polarised) to 32 s (648 k-points, spin-polarised) on 4 vCPUs (Intel Xeon), summing to 94 s.", "r²SCAN single point, 5 runs (spin-polarised): from 10 s (18 atoms, 160 k-points, light settings) to 25 s (36 atoms, 80 k-points, light settings) on 16 vCPUs (Intel Xeon), summing to 90 s.", "r²SCAN relaxation, 2 runs (spin-polarised, 5 steps): 10 s (9 atoms, 320 k-points) and 22 s (18 atoms, 180 k-points) on 16 vCPUs (Intel Xeon).", "r²SCAN single point with band energies (9 atoms, 648 k-points, bands at 159 k-points, spin-polarised): 23 s on 16 vCPUs (Intel Xeon).", "Together these used 46 vCPU-minutes."]}}